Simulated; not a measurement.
{"formula": "YScCuIn", "space_group": "F-43m", "property": "Bader charges", "method": {"name": "r²SCAN, with Bader's analysis of the density", "program": "our DFT code", "known_error": "In our tests on over 100 crystals, our DFT code's and VASP's mean charges of an element differed by 0.01 e in the median, and by about 0.3 e at most, in perchlorates, where our DFT code's match a calculation with all the electrons."}, "notes": ["A Bader charge is not an oxidation state: in a salt it's usually smaller, and in an alloy it also counts how the atoms share the space.", "Our own script averages the atoms' charges, and gives any maximum of the density on a bond between two like atoms of a non-metal or metalloid to those atoms.", "Electrons between the atoms, as in an electride, count as an atom's unless the density has a maximum there."], "structure": {"cell": {"a": 7.063}, "sites": [["Y", "4a", 0, 0, 0], ["Sc", "4b", 0.5, 0.5, 0.5], ["Cu", "4c", 0.25, 0.25, 0.25], ["In", "4d", 0.75, 0.75, 0.75]], "relaxed_in": "r²SCAN", "starting_structure": "a calculated one from the Alexandria database"}, "values": {"mean_charges_e": {"Y": 1.53, "Sc": 1.45, "Cu": -1.21, "In": -1.77}, "mean_basin_volumes_Å3": {"Y": 16.7, "Sc": 13.3, "Cu": 24.6, "In": 33.5}}, "ground_state": {"method": "r²SCAN", "program": "our DFT code", "energy_above_hull_meV_per_atom": 104, "magnetic_order": "none"}, "run_times": {"this_property": ["Our DFT code, r²SCAN single point with Bader charges (4 atoms, 13×13×13 k-mesh): 14 s on 4 vCPUs (AMD EPYC)."]}}